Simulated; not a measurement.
{"formula": "Y3NiIr2In3", "space_group": "P-62m", "property": "dilute substitutional solute", "of": {"solute": "Ru"}, "method": {"name": "r²SCAN supercell, relaxed in a fixed cell and corrected for its strain", "program": "dft", "known_error": "In pure non-magnetic metals, plain r²SCAN missed 22 measured heats of solution by 0.13 eV on average and up to 0.5, 32 changes of volume by 0.6 Å³ and up to 3.8, with transition metals' the worst, and 18 bindings with a vacancy by 0.07 eV and up to 0.2, and all three heats at saturation were 0.3 to 0.7 eV too high; no compound was checked."}, "notes": ["One atom of Ru took the place of one of Ir or Ni or In or Y in a supercell of 54 atoms that repeats every 10.7 Å, and the atoms were relaxed in the fixed cell. Each of four unlike sites was calculated.", "The values leave out spin–orbit coupling."], "values": {"replaces": "Ir", "heat_of_solution_from_its_element_eV": 0.08, "chemical_potential_of_the_replaced_atom_for_that_heat_from_its_element_eV": -1.14, "heat_of_solution_at_saturation_eV": 0.15, "change_of_volume_Å3_per_solute_atom": -0.5}, "structure": {"cell": {"a": 7.486, "c": 3.829}, "sites": [["Y", "3f", 0.4121, 0, 0], ["Ni", "1a", 0, 0, 0], ["Ir", "2d", "1/3", "2/3", 0.5], ["In", "3g", 0.7529, 0, 0.5]], "relaxed_in": "r²SCAN", "starting_structure": "a calculated one from the Open Quantum Materials Database"}, "ground_state": {"method": "r²SCAN", "program": "dft", "energy_above_hull_meV_per_atom": 0, "magnetic_order": "none"}, "notes_on_the_results": {"notes": ["Its heat of solution on Ir is 0.08 eV, counted from hcp Ru (space group P6_3/mmc). That is for the growth of the host that favours the solute most, with a chemical potential, counted from the element at 0 K, of −1.14 eV for Ir, in equilibrium with solid Y₃Ni₂In₄ (structure by analogy), solid YNi₂In (structure by analogy) and solid Y₁₁Ir₄In₉ from Alexandria. The heat would be 0.18 eV on Ni, 0.85 eV on In and 2.19 eV on Y, in the growth that favours each. So those differences needn't be site preferences. The Ru prefers the site of Ir to that of Ni by 0.27 eV where the host is grown poorest in Ir, the site of Ni to that of Ir by 0.05 eV where it is poorest in Ni or Y, and the site of Ir to that of Ni by 0.16 eV where it is poorest in In. At saturation the heat on Ir is 0.15 eV, with chemical potentials, counted from the elements at 0 K, of 0.00 eV for Ru and −1.07 eV for Ir, in equilibrium with solid Y₃Ir₂In₄ (structure by analogy), solid Y₃Ni₂In₄ (structure by analogy) and solid YRu₂ from the Materials Project. That heat depends on how stable solid Y₃Ir₂In₄ and solid Y₃Ni₂In₄ really are, for which only a predicted structure was used. The higher the heat at saturation, the less dissolves.", "With the Ru on Ir, relaxing moves the nearest atoms: 3 In by 0.02 Å inwards; 6 Y by 0.01 Å outwards. The Ru stays on the site, and as nearest neighbours has 3 In at 2.85 Å and 6 Y at 2.97 Å. By the cell's stress and the host's bulk modulus, each atom of Ru would shrink the crystal by 0.5 Å³, or 3% of a mean atom's volume. The Ru has next to no moment.", "On Ni the Ru would change the volume by +4.6 Å³, has next to no moment, and has 6 In at 2.71 to 2.74 Å and 3 Y at 3.06 Å. On In it would change the volume by −7.5 Å³, has next to no moment, and has 2 Ni at 2.47 Å, 2 Ir at 2.64 Å, 2 In at 3.04 Å and 2 Y at 3.26 Å. On Y it would change the volume by −14.2 Å³, has a moment of 1.43 μB, and has 1 Ni at 2.67 Å, 4 Ir at 2.81 to 2.87 Å and 6 In at 3.06 to 3.23 Å.", "No site between the atoms was calculated. Each cell was relaxed again after the Ru had been pushed 0.3 Å off its place, so that no symmetry could hold it. That gained no more than 0.02 eV. A lower form may still have been missed. Zero-point motion and the entropy of vibrations are left out."]}, "run_times": {"this_property": ["Choice of a supercell: 2 s on 16 vCPUs (AMD EPYC).", "r²SCAN single point, 11 runs: from 35 s (9 atoms, 1,050 k-points) to 15 min (54 atoms, 175 k-points, spin-polarised) on 16 vCPUs, summing to 36 min.", "r²SCAN relaxation in a fixed cell, 13 runs (54 atoms, 3×3×3 k-mesh): from 27 s (4 steps) to 8.2 min (spin-polarised, 7 steps) on 16 vCPUs, summing to 38 min.", "Together these used 20 vCPU-hours.", "Its runs, timed or not, include those on the perfect crystal, but not any shared ones behind its elements' energies and its competing phases."]}}